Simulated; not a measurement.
{"formula": "Ti3Te", "space_group": "I-4", "property": "surface energy and work function", "of": {"face": "(1 0 1)", "terminations": ["Te, with Ti at 0.23 Å beneath it as cut", "Te, with Ti at 0.27 Å and Ti at 0.74 Å beneath it as cut"]}, "method": {"name": "r²SCAN on a slab", "program": "dft", "known_error": "In our r²SCAN tests on four faces of Fe and Ni, work functions were 0.25 to 1.0 eV too low, and Fe's mean surface energy matched measurement; other magnets' are untested."}, "notes": ["The slab was started in the crystal's magnetic order, and no other was tried at the face.", "The surface stress is rough: in our test on one face of a metal, it went from 0.8 to 1.9 N/m with the mesh and the thickness.", "The cut breaks 22.7 Ti–Te (2.73 to 2.83 Å) and 14.6 Ti–Ti (3.03 to 3.34 Å) bonds per nm², for the two new faces together.", "The slab's two sides differ, so its energy and stress are their means, and any pair of numbers is in the order of the terminations.", "The slab is bare and stoichiometric. A learned potential (PET-OMat) chose its cut and starting positions, from which r²SCAN relaxed it, with its middle held. A reconstruction may have been missed, and no other thickness was tried.", "The values leave out spin–orbit coupling."], "caution": "Some of these results are doubtful; see the notes after them.", "structure": {"cell": {"a": 10.48, "c": 5.353}, "sites": [["Ti", "8g", 0.0132, 0.1478, 0.235], ["Ti", "8g", 0.083, 0.5991, 0.0559], ["Ti", "8g", 0.1924, 0.7152, 0.4705], ["Te", "8g", 0.0238, 0.2147, 0.734]], "relaxed_in": "r²SCAN", "starting_structure": "a guess, made by putting other elements into another crystal's structure, and relaxing or resizing it with learned potentials", "slab": {"atoms": 48, "thickness_A": 14.3, "surface_cell": {"a": 7.88, "b": 7.88, "gamma": 83.4}}}, "values": {"mean_surface_energy_J_per_m2": 1.2, "work_function_eV": [3.57, 3.71], "mean_tensile_surface_stress_averaged_over_directions_N_per_m": 1.9, "outer_atoms_move_out_from_slab_middle_A": [{"Te": 0.09}, {"Te": 0.23}]}, "ground_state": {"method": "r²SCAN", "program": "dft", "energy_above_hull_meV_per_atom": 24, "magnetic_order": "ferromagnetic", "kind_of_order_is_decided_in_this_method": false}, "notes_on_the_results": {"notes": ["Those differ slightly, which adds to the error of any difference between the runs, and can by itself fail a check.", "Another cut of this face gives 1.21 J/m², as the mean of its two sides.", "The remaining notes are on the crystal's structure and ground state.", "The magnetic order is undecided, since the lowest states are too close to rank with confidence. DFT often gives a metal weak moments that the real one lacks, so this one's may not be real."]}, "run_times": {"this_property": ["The learned potential PET-OMat, first guess at the structure, which DFT may not use (16 atoms): 7 s on 4 vCPUs (AMD EPYC).", "The learned potential PET-OMat, screening and relaxations of candidate slabs, 3 runs (at most 96 atoms): from 2.3 min (1 face) to 3.9 min (14 faces) on 16 vCPUs, summing to 8.8 min.", "r²SCAN relaxation in a fixed cell, with its SCF unconverged (32 atoms, 49 k-points, spin-polarised, cell with vacuum): 37 min on 16 vCPUs (Intel Xeon).", "r²SCAN relaxation in a fixed cell (32 atoms, 49 k-points, spin-polarised, cell with vacuum, 9 steps): 2.5 h on 32 vCPUs (Intel Xeon).", "r²SCAN relaxation in a fixed cell (32 atoms, 28 k-points, spin-polarised, cell with vacuum, 8 steps): 42 min on 16 vCPUs (Intel Xeon).", "r²SCAN single point, 10 runs (spin-polarised): from 5.5 min (32 atoms, 121 k-points, cell with vacuum) to 16 min (48 atoms, 49 k-points, cell with vacuum) on 16 vCPUs (Intel Xeon), summing to 89 min.", "r²SCAN relaxation in a fixed cell, 2 runs (48 atoms, 25 k-points, spin-polarised, cell with vacuum, 6 steps): 14 to 18 min each on 16 vCPUs (Intel Xeon).", "Together these used 137 vCPU-hours.", "These runs were for 4 cuts of its faces together."]}}